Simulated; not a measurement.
{"formula": "Nb", "space_group": "Fddd", "property": "plasma frequency and Fermi velocity", "method": {"name": "r²SCAN", "program": "The DFT code and BoltzTraP2 26.3.1", "known_error": "In our tests on 28 metals, its plasma frequencies missed the measured ones by 13% in the median and were mostly too high, most of all in the magnets Fe and FeSn, at 1.7 and 2.6 times the measured."}, "notes": ["BoltzTraP2 interpolated the bands from 903 irreducible k-points. The sums over the Fermi surface are at 300 K, without spin–orbit coupling. The plasma frequency is Drude's, unscreened. All electrons are taken to have one mean free path λ, which isn't calculated. Correlations that make electrons heavier are left out."], "caution": "The crystal's structure or ground state is in some doubt; see the notes after the results.", "values": {"plasma_frequency_eV": 7.75, "rms_fermi_velocity_1e5_m_per_s": 6.29, "resistivity_times_mean_free_path_1e-16_ohm_m2": 5.4, "lowest_plasma_frequency_eV": 7.01, "highest_plasma_frequency_eV": 8.79, "resistivity_times_mean_free_path_along_best_axis_1e-16_ohm_m2": 4.37, "resistivity_times_mean_free_path_along_worst_axis_1e-16_ohm_m2": 6.24}, "measured": ["Measured on Nb (Im-3m): plasma energy 7.21 eV (from infrared Drude fit, optical).", "Measured on Nb (Im-3m): product of resistivity and mean free path 3.72 10⁻¹⁶ Ω m² (the material constant of Mayadas et al.).", "Measured on Nb (Im-3m): product of resistivity and mean free path 3.7 10⁻¹⁶ Ω m² (the empirical constant of Goodman and Kuhn)."], "structure": {"origin_choice": 2, "cell": {"a": 2.743, "b": 5.41, "c": 9.892}, "sites": [["Nb", "8a", 0.125, 0.125, 0.125]], "relaxed_in": "r²SCAN", "starting_structure": "a calculated one from the Alexandria database"}, "ground_state": {"method": "r²SCAN", "program": "dft", "energy_above_hull_meV_per_atom": 142, "magnetic_order": "none"}, "notes_on_the_results": {"notes": ["The plasma frequency is 8.79 eV along a, 7.33 along b and 7.01 along c, with a root mean square of 7.75. On their own k-mesh, these sums have 1.07 states per eV and atom at the Fermi level.", "The resistivity times λ is 4.37 × 10⁻¹⁶ Ω m² along a, 6.02 along b and 6.24 along c, with a harmonic mean of 5.40.", "The remaining notes are on the crystal's structure and ground state.", "Another structure of this formula, a measured one (COD 9008546) in space group Im-3m, lies 142 meV per atom below the crystal."]}, "run_times": {"this_property": ["r²SCAN single point with band energies, 3 runs (2 atoms, 1,296 k-points): from 9 s (bands at 320 k-points) to 12 s (bands at 903 k-points) on 4 vCPUs (AMD EPYC), summing to 31 s.", "BoltzTraP2, band interpolation and Boltzmann transport, 2 runs (2 atoms): 12 s (3 bands, 408 irreducible k-points) and 17 s (4 bands, 903 irreducible k-points) on 4 vCPUs (AMD EPYC).", "Together these used 4.0 vCPU-minutes."]}}